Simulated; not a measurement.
{"formula": "C11H11NO5Zn", "space_group": "P2_1", "property": "relaxed structure and formation energy", "method": {"name": "r²SCAN+rVV10", "program": "dft", "known_error": "On molecular and organic crystals with hydrogen in our tests, none with a Hubbard U, it put 14 formation energies 0.1 eV per atom below their measured enthalpies, and made volumes 5% too small, on average. Its competing phases and elements may have used any of our builds. Put on one zero, their energies agreed within 0.13 meV per atom in nine of ten, but about one magnetic run in fifty ended in another state."}, "notes": ["The hull is built from a list of measured and predicted phases of these elements, in the same method. Most of those were relaxed by a learned potential and then loosely by DFT, which in a few left the potential's cell as it was.", "The formation energy leaves out zero-point energy, which matters with so much hydrogen, and in our tests those of compounds rich in N–H bonds lay 0.06 to 0.19 eV per atom below their measured enthalpies.", "An organic compound can lie far above the hull and still keep, since its bonds change only over high barriers.", "The groups are judged by their atoms' distances, and leave out bonds to metals.", "A label such as H1 counts that element's sites, in the structure's order.", "The formation energy is relative to N₂ molecules, H₂ molecules, hcp Zn, graphite and O₂ molecules.", "Our list of phases has no other structure of this formula, so none was compared.", "The gap in r²SCAN+rVV10 is typically 20 to 30% too narrow, by our tests."], "values": {"formation_energy_eV_per_atom": -0.439, "energy_above_hull_meV_per_atom": 170, "cohesive_energy_eV_per_atom": 4.96, "band_gap_eV": 4.1, "gap_is_direct": false, "least_direct_gap_eV": 4.14, "density_g_per_cm3": 1.8, "volume_Å3_per_atom": 9.62, "magnetic_order": "none", "covalent_groups_of_non_metals_per_formula_unit": {"C11H11NO5": 1}, "dimensions_of_bonding": 2, "is_polar": true, "nearest_neighbours_Å": {"H–O": 0.99, "N–H": 1.03, "H–C": 1.08, "C–O": 1.25, "C–C": 1.39, "Zn–O": 1.93}, "neighbours": {"N": "1 H at 1.03 Å, 2 C at 1.48 and 1.49 Å (C–N–C 114°) and 1 Zn at 2.05 Å", "H1, H2, H3, H4, H6, H7, H9, H10 and H11": "1 C at 1.08 to 1.10 Å", "H5": "1 N at 1.03 Å, facing 1 O at 2.20 Å (N–H···O 113°)", "H8": "1 O at 0.99 Å, facing 1 O at 1.64 Å (O–H···O 163°)", "Zn": "4 O (3 at 1.93 to 2.00 and 1 at 2.65 Å) and 1 N at 2.05 Å [1 more O at 2.90 Å]", "C1, C4, C9 and C10": "1 H at 1.08 to 1.09 Å and 2 C at 1.39 to 1.40 Å (C–C–C 120 to 121°)", "C2 and C3": "2 O at 1.25 to 1.28 Å (122 to 123° apart) and 1 C at 1.49 to 1.53 Å", "C5 and C7": "3 C at 1.39 to 1.50 Å", "C6": "1 H at 1.09 Å, 1 N at 1.48 Å and 2 C at 1.52 and 1.53 Å", "C8": "2 H at 1.09 and 1.10 Å (108° apart), 1 N at 1.49 Å and 1 C at 1.50 Å (N–C–C 108°)", "C11": "2 H at 1.09 Å (108° apart), 1 O at 1.42 Å and 1 C at 1.52 Å (O–C–C 107°)", "O1, O2 and O3": "1 C at 1.26 to 1.28 Å and 1 Zn at 1.93 to 2.00 Å (C–O–Zn 107 to 116°)", "O4": "1 C at 1.25 Å and 1 Zn at 2.65 Å (C–O–Zn 75°)", "O5": "1 H at 0.99 Å and 1 C at 1.42 Å"}, "shortest_distances_of_other_pairs_Å": {"Zn–C": 2.61}, "lowest_mixture_of_other_formulas": [{"formula": "C", "share_of_atoms": 0.379}, {"formula": "H2O", "space_group": "R-3", "share_of_atoms": 0.31, "formation_energy_eV_per_atom": -1.067, "structure_is_from": "the Materials Project"}, {"formula": "NH3·H2O", "space_group": "Pbca", "share_of_atoms": 0.241, "formation_energy_eV_per_atom": -0.675}, {"formula": "ZnO", "space_group": "P6_3mc", "share_of_atoms": 0.069, "formation_energy_eV_per_atom": -1.665, "structure_is_from": "the Materials Project"}], "energy_above_that_mixture_meV_per_atom": 170}, "structure": {"cell": {"a": 8.218, "b": 6.269, "c": 11.155, "beta": 103.94}, "sites": [["N", "2a", 0.2625, 0.0006, 0.1694], ["H", "2a", 0.0434, 0.535, 0.4658], ["H", "2a", 0.1311, 0.4954, 0.2683], ["H", "2a", 0.2636, 0.0782, 0.9856], ["H", "2a", 0.3031, 0.3285, 0.1503], ["H", "2a", 0.3192, 0.8804, 0.2267], ["H", "2a", 0.3853, 0.043, 0.6292], ["H", "2a", 0.4849, 0.1864, 0.2265], ["H", "2a", 0.4125, 0.1609, 0.8173], ["H", "2a", 0.4576, 0.7844, 0.9622], ["H", "2a", 0.4803, 0.0092, 0.4367], ["H", "2a", 0.4475, 0.4538, 0.9143], ["Zn", "2a", 0.0147, 0.9687, 0.1708], ["C", "2a", 0.1386, 0.421, 0.4574], ["C", "2a", 0.1418, 0.7822, 0.9883], ["C", "2a", 0.1423, 0.3088, 0.672], ["C", "2a", 0.1893, 0.3992, 0.3482], ["C", "2a", 0.2073, 0.2917, 0.5588], ["C", "2a", 0.2816, 0.9382, 0.0458], ["C", "2a", 0.311, 0.2489, 0.3393], ["C", "2a", 0.3495, 0.2025, 0.2171], ["C", "2a", 0.3318, 0.1444, 0.551], ["C", "2a", 0.3841, 0.1249, 0.4423], ["C", "2a", 0.452, 0.8375, 0.0543], ["O", "2a", 0.0176, 0.7596, 0.0354], ["O", "2a", 0.0111, 0.4232, 0.6635], ["O", "2a", 0.1575, 0.6821, 0.8939], ["O", "2a", 0.2113, 0.2137, 0.7698], ["O", "2a", 0.4678, 0.6655, 0.1389]], "relaxed_in": "r²SCAN+rVV10", "before_relaxation": {"source": "a measured one from the Crystallography Open Database", "space_group": "P2_1", "cell": {"a": 8.324, "b": 6.438, "c": 11.35, "beta": 101.99}, "sites": [["N", "2a", 0.2433, 0, 0.166], ["H", "2a", 0.0493, 0.501, 0.463], ["H", "2a", 0.127, 0.4779, 0.2822], ["H", "2a", 0.2629, 0.0542, 0.9945], ["H", "2a", 0.2836, 0.3128, 0.1527], ["H", "2a", 0.295, 0.9031, 0.219], ["H", "2a", 0.3827, 0.0825, 0.607], ["H", "2a", 0.4437, 0.1913, 0.2127], ["H", "2a", 0.4523, 0.1561, 0.8195], ["H", "2a", 0.4545, 0.7899, 0.9817], ["H", "2a", 0.4549, 0.0446, 0.4224], ["H", "2a", 0.4767, 0.4424, 0.9115], ["Zn", "2a", 0, 0.968, 0.1677], ["C", "2a", 0.1334, 0.4104, 0.455], ["C", "2a", 0.1387, 0.7796, 0.9953], ["C", "2a", 0.153, 0.3201, 0.6696], ["C", "2a", 0.1767, 0.3936, 0.3459], ["C", "2a", 0.209, 0.2995, 0.552], ["C", "2a", 0.2716, 0.933, 0.0478], ["C", "2a", 0.2947, 0.2508, 0.3302], ["C", "2a", 0.3264, 0.2025, 0.2087], ["C", "2a", 0.3302, 0.1601, 0.5411], ["C", "2a", 0.3724, 0.1378, 0.4303], ["C", "2a", 0.4397, 0.839, 0.0595], ["O", "2a", 0.0164, 0.755, 0.0395], ["O", "2a", 0.0215, 0.422, 0.668], ["O", "2a", 0.1559, 0.6795, 0.9022], ["O", "2a", 0.228, 0.2405, 0.7637], ["O", "2a", 0.4541, 0.6728, 0.141]]}}, "measured": ["Measured at an unlisted temperature: a = 8.324 Å, b = 6.438 Å, c = 11.350 Å and β = 101.99° (Yang et al., CrystEngComm, 2011; COD 7206615). The relaxed volume is 6.2% smaller. In the measured cell, the relaxed fractional coordinates put every atom but H within 0.23 Å of its measured place, and every H within 0.35 Å. A measured place of H is often rough, above all where it was found with X-rays, which hardly see H and put it too near the atom that it is bonded to."], "notes_on_the_results": {"notes": ["DFT reaches this structure both by itself and after a learned potential has taken the relaxation's first steps. No distortion of lower symmetry was looked for, except any that an order of spins or orbitals brings, so the crystal may be unstable against one.", "Its volume ends 6% smaller than in the measured structure from which it began. The calculation leaves out thermal and zero-point expansion.", "The strongest bonds, judged by their lengths, form layers, and the shortest contact between those is H–O at 1.64 Å. Between atoms other than H it is O–O at 2.61 Å.", "No moments survive from a start with parallel spins.", "The band gap is indirect, from the zone-boundary point k = (0.5, 0, 0) to the zone-boundary point k = (0.5, 0.5, 0). The least direct gap lies at the zone-boundary point k = (0, 0, 0.5). Here k is in the reciprocal axes of the conventional cell."]}, "run_times": {"relaxation_and_ground_state": ["The learned potential PET-MAD, first guess at the structure, which DFT may not use (58 atoms): 78 s on 4 vCPUs (AMD EPYC).", "r²SCAN+rVV10 single point, 2 runs (58 atoms, 18 k-points, spin-polarised): 20 to 21 s each on 16 vCPUs (AMD EPYC).", "r²SCAN+rVV10 relaxation, 4 runs (58 atoms): from 18 s (12 k-points, 7 steps) to 53 s (18 k-points, 16 steps) on 16 vCPUs (AMD EPYC), summing to 2.0 min.", "r²SCAN+rVV10 single point with band energies, 2 runs (58 atoms, 18 k-points): 16 s (bands at 26 k-points) and 34 s (bands at 56 k-points) on 16 vCPUs (AMD EPYC).", "Together these used 62 vCPU-minutes."]}}